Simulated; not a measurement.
{"material": "Rh(111) on HfO₂(001) (baddeleyite structure)", "family": "metal films on oxides and halides", "design": {"metal": "Rh(111)", "substrate": "HfO2(001)"}, "interface": "Rh(111) on HfO₂(001) (baddeleyite structure)", "metal_structure": "fcc", "model": "A clean film on a clean face, at 0 K. It is strained to a common cell with at least six of its atoms to a layer, and never to a smaller one or a multiple of that, even where the two lattices match, so it usually meets the face at many different sites. The work of adhesion is the work to part them, or twice the metal's surface energy if that is less. The contact angle follows from it by the Young–Dupré equation.", "method": "r²SCAN+rVV10 with PAW at 450 eV, in the DFT code. The learned potential PET-MAD searched for the face's reconstruction and the film's placing, and DFT relaxed the lowest that it found, with the ceramic's lower half held and the film's outer layers rigid. There is no dipole correction. Each material's crystal and surface energy, and an insulator's band edges, were calculated once beforehand, and aren't among this design's timed runs.", "check_against_measurements": {"summary": "The work of adhesion was compared with published wetting, mostly read at second hand (Harding 1970, Ogino 1973, Li 1992, Gladkikh 2015, and others). Nearly all is of liquid drops, whose works were divided by 0.78, the median ratio of the liquids' measured tensions to the calculated surface energies. On 46 pairs, changes were 0.73 J/m² off, against 0.84 for predicting none, but changes of substrate alone were no better than predicting none, and Fe, Co and Ni on silica came out about 1 J/m² too low. So the least change is supported only for a change of metal. A single contact angle, fitted to all pairs, does better, at 0.60. Pairs that reacted in the laboratory were left out, though some are allowed here, such as Ti on MgO. The angle was not scored, and the height and the barrier are unchecked. Three pairs that were found later, on Y₂O₃ and BaTiO₃, were missed by 0.4 to 0.6 J/m², and leave those figures nearly as they are. Only 16 of the listed crystals were compared, so the rest are unchecked, as are films of Sb, Bi and compounds.", "properties": {"work of adhesion": {"bar": "missed, with an error in a change of 0.73 J/m² where at most 0.45 was allowed, and 73% of signs right where 80% were needed", "least_change_taken_as_resolved": "0.8 J/m²"}}, "failed": {"a work of adhesion's change between two substrates": "an error in a change of 0.68 J/m², against a bar of 0.45 and 0.60 for predicting no change"}}, "work_of_adhesion_J_per_m2": 1.59, "work_to_part_J_per_m2": 1.59, "work_to_part_before_sides_relax_J_per_m2": 1.9, "work_to_part_by_PET_MAD_J_per_m2": 1.04, "contact_angle_degrees": 114, "metal_surface_energy_J_per_m2": 2.67, "ceramic_surface_energy_mean_of_both_faces_J_per_m2": 2.01, "first_layer_above_highest_ceramic_atom_angstrom": 1.84, "first_layer_to_nearest_ceramic_atom": {"Rh–O": {"least_angstrom": 2.0, "mean_angstrom": 2.53}, "Rh–Hf": {"least_angstrom": 2.83, "mean_angstrom": 3.15}}, "in_the_top_angstrom_of_a_cell_of_the_bare_face": "2 O and 1 Hf", "area_angstrom2": 79.2, "film_principal_strains": [0.0421, -0.0593], "angle_as_laid_between_film_shortest_in_plane_bond_and_face_shortest_repeat_degrees": 8.3, "k_mesh": [4, 3, 1], "electron_barrier_with_HSE06_edges_eV": 2.16, "ceramic_HSE06_gap_on_its_mesh_eV": 5.71, "barrier_range_over_the_middle_atoms_eV": 0.53, "barrier_definition": "The bulk's HSE06 conduction edge, lined up on the electrostatic potential at the slab's middle atoms, less the slab's r²SCAN+rVV10 Fermi level. The range is the span of those atoms' line-ups. That span is between single sites of a thin, relaxed slab, and isn't the mean's error. In 173 test designs the innermost atoms alone moved the mean by at most about 0.25 eV.", "bulk_HSE06_and_r2SCAN_edges_seconds_on_16_CPUs": 60, "crystals": ["HfO₂ is indexed in P21/c, with a = 5.092 Å, b = 5.184 Å, c = 5.259 Å, β = 99.3°, as DFT relaxed it."], "structure_relaxed_by_PET_MAD": {"cell_angstrom": [[5.092, 5.184, 0.0], [-10.185, 5.184, 0.0], [0.0, 0.0, 29.41]], "elements": ["O", "O", "O", "O", "O", "O", "Hf", "Hf", "Hf", "Hf", "Hf", "Hf", "O", "O", "O", "O", "O", "O", "O", "O", "O", "O", "O", "O", "Hf", "Hf", "Hf", "Hf", "Hf", "Hf", "O", "O", "O", "O", "O", "O", "O", "O", "O", "O", "O", "O", "Hf", "Hf", "Hf", "Hf", "Hf", "Hf", "O", "O", "O", "O", "O", "O", "O", "O", "O", "O", "O", "O", "Hf", "Hf", "Hf", "Hf", "Hf", "Hf", "O", "O", "O", "O", "O", "O", "Rh", "Rh", "Rh", "Rh", "Rh", "Rh", "Rh", "Rh", "Rh", "Rh", "Rh", "Rh", "Rh", "Rh", "Rh", "Rh", "Rh", "Rh", "Rh", "Rh", "Rh", "Rh", "Rh", "Rh", "Rh", "Rh", "Rh", "Rh", "Rh", "Rh", "Rh", "Rh", "Rh", "Rh", "Rh", "Rh", "Rh", "Rh", "Rh", "Rh", "Rh", "Rh", "Rh", "Rh", "Rh", "Rh", "Rh", "Rh", "Rh", "Rh", "Rh", "Rh"], "positions_angstrom": [[-3.605, 6.698, 5.5], [1.488, 1.514, 5.5], [1.488, 6.698, 5.5], [-6.39, 4.166, 5.854], [3.794, 4.166, 5.854], [-1.298, 4.166, 5.854], [-4.824, 5.422, 6.414], [-9.917, 5.422, 6.414], [0.268, 5.422, 6.414], [-2.47, 7.946, 6.657], [2.623, 2.762, 6.657], [-2.47, 2.762, 6.657], [-0.964, 6.73, 7.155], [-6.056, 6.73, 7.155], [-0.964, 1.546, 7.155], [-4.054, 9.055, 7.583], [1.038, 3.871, 7.583], [-4.054, 3.871, 7.583], [-3.684, 6.386, 8.057], [-8.776, 6.386, 8.057], [1.408, 6.386, 8.057], [-6.828, 3.508, 8.587], [3.356, 3.508, 8.587], [-1.736, 3.508, 8.587], [-0.063, 7.555, 8.974], [-5.155, 7.555, 8.974], [-0.063, 2.372, 8.974], [-8.012, 4.947, 9.362], [2.172, 4.947, 9.362], [-2.92, 4.947, 9.362], [-1.264, 6.111, 9.732], [-6.357, 6.111, 9.732], [-1.264, 0.927, 9.732], [-4.505, 9.028, 10.377], [0.587, 3.844, 10.377], [-4.505, 3.844, 10.377], [-4.041, 6.5, 10.719], [1.066, 1.324, 10.705], [1.063, 6.505, 10.703], [-7.251, 4.238, 11.246], [2.949, 4.238, 11.238], [-2.147, 4.227, 11.228], [-0.496, 5.384, 11.597], [-5.612, 5.403, 11.627], [4.583, 5.413, 11.614], [-3.378, 8.001, 12.012], [1.742, 2.82, 12.015], [-3.375, 2.829, 12.016], [-1.7, 6.81, 12.415], [-6.787, 6.825, 12.488], [-1.698, 1.651, 12.444], [-4.857, 9.151, 12.94], [0.235, 3.94, 12.907], [-4.876, 3.968, 12.948], [-4.442, 6.519, 13.498], [0.683, 1.349, 13.428], [0.679, 6.496, 13.441], [-2.521, 8.749, 13.87], [2.608, 3.63, 13.888], [-2.522, 3.628, 13.859], [-0.98, 7.52, 14.275], [-6.037, 7.608, 14.366], [-0.888, 2.539, 14.245], [-8.762, 5.006, 14.584], [1.534, 5.093, 14.682], [-3.741, 4.97, 14.674], [-2.029, 6.059, 15.144], [-7.079, 6.058, 15.165], [3.186, 6.257, 15.176], [-5.04, 3.599, 15.439], [-5.108, 9.1, 15.451], [0.063, 3.924, 15.392], [-4.935, 9.958, 17.338], [-0.994, 12.777, 17.483], [-2.14, 10.43, 17.181], [-6.573, 11.922, 17.177], [-7.684, 9.558, 17.433], [-3.758, 12.372, 17.401], [-9.23, 11.577, 17.333], [-5.317, 14.368, 17.385], [-10.728, 13.634, 17.368], [-11.984, 11.196, 17.223], [-8.03, 13.994, 17.444], [-13.519, 13.196, 17.437], [-9.576, 16.028, 17.331], [-3.666, 10.853, 19.506], [-4.794, 8.473, 19.594], [-0.899, 11.278, 19.592], [-5.25, 12.836, 19.498], [-6.368, 10.469, 19.555], [-2.49, 13.249, 19.595], [-7.939, 12.456, 19.568], [-9.138, 10.077, 19.567], [-9.5, 14.472, 19.589], [-10.71, 12.076, 19.509], [-6.746, 14.875, 19.525], [-12.21, 14.108, 19.475], [-13.401, 11.676, 19.55], [-2.354, 11.75, 21.723], [-3.53, 9.358, 21.723], [-4.705, 6.965, 21.723], [-3.921, 13.744, 21.723], [-5.096, 11.352, 21.723], [-6.272, 8.959, 21.723], [-6.663, 13.346, 21.723], [-7.838, 10.953, 21.723], [-8.23, 15.339, 21.723], [-9.405, 12.947, 21.723], [-10.58, 10.554, 21.723], [-10.972, 14.94, 21.723], [-12.147, 12.548, 21.723], [-4.966, 9.89, 23.91], [-1.049, 12.681, 23.91], [-2.224, 10.288, 23.91], [-6.533, 11.883, 23.91], [-7.708, 9.491, 23.91], [-3.791, 12.282, 23.91], [-9.275, 11.485, 23.91], [-5.358, 14.276, 23.91], [-10.842, 13.478, 23.91], [-12.017, 11.086, 23.91], [-8.1, 13.877, 23.91], [-13.584, 13.08, 23.91], [-9.666, 15.871, 23.91]]}, "structure_relaxed_by_DFT": {"cell_angstrom": [[5.092, 5.184, 0.0], [-10.185, 5.184, 0.0], [0.0, 0.0, 29.41]], "elements": ["O", "O", "O", "O", "O", "O", "Hf", "Hf", "Hf", "Hf", "Hf", "Hf", "O", "O", "O", "O", "O", "O", "O", "O", "O", "O", "O", "O", "Hf", "Hf", "Hf", "Hf", "Hf", "Hf", "O", "O", "O", "O", "O", "O", "O", "O", "O", "O", "O", "O", "Hf", "Hf", "Hf", "Hf", "Hf", "Hf", "O", "O", "O", "O", "O", "O", "O", "O", "O", "O", "O", "O", "Hf", "Hf", "Hf", "Hf", "Hf", "Hf", "O", "O", "O", "O", "O", "O", "Rh", "Rh", "Rh", "Rh", "Rh", "Rh", "Rh", "Rh", "Rh", "Rh", "Rh", "Rh", "Rh", "Rh", "Rh", "Rh", "Rh", "Rh", "Rh", "Rh", "Rh", "Rh", "Rh", "Rh", "Rh", "Rh", "Rh", "Rh", "Rh", "Rh", "Rh", "Rh", "Rh", "Rh", "Rh", "Rh", "Rh", "Rh", "Rh", "Rh", "Rh", "Rh", "Rh", "Rh", "Rh", "Rh", "Rh", "Rh", "Rh", "Rh", "Rh", "Rh"], "positions_angstrom": [[-3.605, 6.698, 5.5], [1.488, 1.514, 5.5], [1.488, 6.698, 5.5], [-6.39, 4.166, 5.854], [3.794, 4.166, 5.854], [-1.298, 4.166, 5.854], [-4.824, 5.422, 6.414], [-9.917, 5.422, 6.414], [0.268, 5.422, 6.414], [-2.47, 7.946, 6.657], [2.623, 2.762, 6.657], [-2.47, 2.762, 6.657], [-0.964, 6.73, 7.155], [-6.056, 6.73, 7.155], [-0.964, 1.546, 7.155], [-4.054, 9.055, 7.583], [1.038, 3.871, 7.583], [-4.054, 3.871, 7.583], [-3.684, 6.386, 8.057], [-8.776, 6.386, 8.057], [1.408, 6.386, 8.057], [-6.828, 3.508, 8.587], [3.356, 3.508, 8.587], [-1.736, 3.508, 8.587], [-0.063, 7.555, 8.974], [-5.155, 7.555, 8.974], [-0.063, 2.372, 8.974], [-8.012, 4.947, 9.362], [2.172, 4.947, 9.362], [-2.92, 4.947, 9.362], [-1.264, 6.111, 9.732], [-6.357, 6.111, 9.732], [-1.264, 0.927, 9.732], [-4.505, 9.028, 10.377], [0.587, 3.844, 10.377], [-4.505, 3.844, 10.377], [-4.041, 6.502, 10.69], [1.062, 1.328, 10.682], [1.062, 6.508, 10.681], [-7.257, 4.248, 11.238], [2.942, 4.254, 11.233], [-2.154, 4.244, 11.224], [-0.495, 5.394, 11.606], [-5.604, 5.403, 11.629], [4.584, 5.425, 11.623], [-3.382, 8.002, 12.017], [1.739, 2.826, 12.021], [-3.373, 2.83, 12.024], [-1.696, 6.83, 12.373], [-6.785, 6.837, 12.43], [-1.69, 1.673, 12.4], [-4.877, 9.159, 12.929], [0.226, 3.947, 12.886], [-4.886, 3.966, 12.925], [-4.444, 6.511, 13.441], [0.683, 1.347, 13.402], [0.684, 6.502, 13.412], [-2.552, 8.733, 13.857], [2.589, 3.606, 13.881], [-2.537, 3.611, 13.856], [-0.98, 7.536, 14.249], [-6.06, 7.572, 14.331], [-0.882, 2.554, 14.239], [-8.804, 4.982, 14.578], [1.551, 5.107, 14.676], [-3.739, 4.983, 14.658], [-2.035, 6.073, 15.086], [-7.105, 6.012, 15.077], [3.249, 6.21, 15.096], [-5.102, 3.66, 15.384], [-5.084, 8.971, 15.445], [0.044, 3.957, 15.346], [-4.911, 9.99, 17.272], [-1.005, 12.804, 17.38], [-2.141, 10.442, 17.107], [-6.559, 11.947, 17.113], [-7.688, 9.584, 17.372], [-3.733, 12.384, 17.34], [-9.224, 11.59, 17.275], [-5.304, 14.374, 17.325], [-10.728, 13.634, 17.299], [-11.975, 11.209, 17.166], [-8.033, 14.002, 17.366], [-13.508, 13.207, 17.365], [-9.574, 16.042, 17.297], [-3.658, 10.874, 19.455], [-4.797, 8.482, 19.528], [-0.898, 11.281, 19.5], [-5.235, 12.85, 19.437], [-6.367, 10.477, 19.496], [-2.474, 13.265, 19.525], [-7.928, 12.475, 19.489], [-9.13, 10.092, 19.508], [-9.491, 14.478, 19.518], [-10.702, 12.084, 19.438], [-6.751, 14.881, 19.467], [-12.228, 14.108, 19.424], [-13.397, 11.692, 19.487], [-2.36, 11.757, 21.652], [-3.535, 9.364, 21.652], [-4.71, 6.971, 21.652], [-3.927, 13.75, 21.652], [-5.102, 11.358, 21.652], [-6.277, 8.965, 21.652], [-6.669, 13.352, 21.652], [-7.844, 10.959, 21.652], [-8.236, 15.345, 21.652], [-9.411, 12.953, 21.652], [-10.586, 10.56, 21.652], [-10.978, 14.947, 21.652], [-12.153, 12.554, 21.652], [-4.971, 9.896, 23.839], [-1.054, 12.687, 23.839], [-2.229, 10.294, 23.839], [-6.538, 11.89, 23.839], [-7.713, 9.497, 23.839], [-3.796, 12.288, 23.839], [-9.28, 11.491, 23.839], [-5.363, 14.282, 23.839], [-10.847, 13.484, 23.839], [-12.022, 11.092, 23.839], [-8.105, 13.883, 23.839], [-13.589, 13.086, 23.839], [-9.672, 15.877, 23.839]]}, "run_times": ["search of a film's placings with PET-MAD (124 atoms): 129 s on 16 vCPUs (AMD EPYC).", "r²SCAN+rVV10 relaxation of a slab, 5 runs (52 to 124 atoms): 33 to 988 s each on 16 vCPUs (AMD EPYC, Intel Xeon).", "r²SCAN+rVV10 levels of a slab (124 atoms): 222 s on 16 vCPUs (Intel Xeon)."]}